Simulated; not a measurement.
{"formula": "Ca9In4", "space_group": "I4/m", "property": "relaxed structure and formation energy", "method": {"name": "r²SCAN", "program": "dft", "known_error": "On alloys and other crystals with few anions or none in our tests, it missed measured formation enthalpies by 0.05 eV per atom and volumes by 1.5% on average. Its competing phases and elements may have used any of our builds. Put on one zero, their energies agreed within 0.13 meV per atom in nine of ten, but about one magnetic run in fifty ended in another state."}, "notes": ["A learned potential took the relaxation's first steps, and DFT finished it. No distortion of lower symmetry was looked for, except any that an order of spins or orbitals brings, so the crystal may be unstable against one.", "The hull is built from a list of measured and predicted phases of these elements, in the same method. Most of those were relaxed by a learned potential and then loosely by DFT, which in a few left the potential's cell as it was.", "The states at the Fermi level are averaged over about 0.1 eV.", "A label such as Ca1 counts that element's sites, in the structure's order.", "The formation energy is relative to fcc Ca and tetragonal In.", "Our list of phases has no other structure of this formula, so none was compared."], "caution": "Some of these results are doubtful; see the notes after them.", "structure": {"cell": {"a": 12.628, "c": 5.39}, "sites": [["Ca", "2a", 0, 0, 0], ["Ca", "8h", 0.1133, 0.3834, 0], ["Ca", "8h", 0.3117, 0.6058, 0], ["In", "8h", 0.095, 0.762, 0]], "relaxed_in": "r²SCAN", "before_relaxation": {"source": "a guess, made by putting other elements into another crystal's structure, and relaxing or resizing it with learned potentials", "space_group": "I4/m", "cell": {"a": 12.64, "c": 5.377}, "sites": [["Ca", "2a", 0, 0, 0], ["Ca", "8h", 0.1145, 0.3813, 0], ["Ca", "8h", 0.3129, 0.6045, 0], ["In", "8h", 0.097, 0.7608, 0]]}}, "values": {"formation_energy_eV_per_atom": -0.428, "energy_above_hull_meV_per_atom": 21, "cohesive_energy_eV_per_atom": 2.61, "band_gap_eV": 0.0, "states_at_fermi_level_per_eV_per_atom": 0.8, "unenhanced_sommerfeld_coefficient_mJ_per_K2_per_mol_of_atoms": 1.88, "density_g_per_cm3": 3.17, "volume_Å3_per_atom": 33.06, "magnetic_order": "ferromagnetic", "kind_of_order_is_decided_in_this_method": false, "net_moment_μB_per_formula_unit": 0.64, "dimensions_of_bonding": 3, "is_polar": false, "nearest_neighbours_Å": {"Ca–In": 3.21}, "neighbours": {"Ca1": "4 In at 3.24 Å and 8 Ca at 3.83 Å [cuboctahedron]", "Ca2": "4 In (1 at 3.21, 2 at 3.30 and 1 at 3.97 Å) and 9 Ca at 3.65 to 4.11 Å", "Ca3": "5 In (1 at 3.37, 2 at 3.38 and 2 at 3.75 Å) and 8 Ca at 3.65 to 3.86 Å", "In": "10 Ca at 3.21 to 3.97 Å"}, "lowest_mixture_of_other_formulas": [{"formula": "Ca2In", "space_group": "Pnma", "share_of_atoms": 0.577, "formation_energy_eV_per_atom": -0.468, "structure_is_from": "the Materials Project"}, {"formula": "Ca8In3", "space_group": "P-1", "share_of_atoms": 0.423, "formation_energy_eV_per_atom": -0.423, "structure_is_from": "the Materials Project"}], "energy_above_that_mixture_meV_per_atom": 21}, "notes_on_the_results": {"notes": ["The relaxed crystal is itself among the listed phases, one built by analogy with a form of Ba₉In₄.", "The magnetic order is undecided, since a rougher run with opposed spins, which are slight within the atomic spheres, ended near or below parallel spins and wasn't followed up. DFT often gives a metal weak moments that the real one lacks, so this one's may not be real."]}, "run_times": {"relaxation_and_ground_state": ["The learned potential PET-MAD, first guess at the structure, which DFT may not use (13 atoms): 17 s on 4 vCPUs (AMD EPYC).", "r²SCAN single point, 6 runs (13 atoms): from 12 s (81 k-points, light settings) to 32 s (81 k-points, spin-polarised, light settings) on 4 vCPUs (AMD EPYC), summing to 2.1 min.", "r²SCAN single point, 7 runs: from 9 s (13 atoms, 192 k-points) to 29 s (26 atoms, 40 k-points, spin-polarised, light settings) on 16 vCPUs (AMD EPYC), summing to 2.3 min.", "r²SCAN relaxation (13 atoms, 81 k-points, 4 steps): 10 s on 16 vCPUs (AMD EPYC).", "r²SCAN single point with band energies (13 atoms, 192 k-points, bands at 101 k-points, spin-polarised): 48 s on 16 vCPUs (AMD EPYC).", "Together these used 62 vCPU-minutes."]}}